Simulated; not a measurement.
{"formula": "C12H12CaN2O8", "space_group": "P2_1/c", "property": "electric field gradients and quadrupole couplings", "method": {"name": "r²SCAN+rVV10", "program": "dft", "known_error": "In our tests on 74 crystals, 83 quadrupole couplings of various elements lay typically 10% from the measured ones, and within 25% four times in five, though small ones can be far off."}, "notes": ["The gradients are for atoms at rest. Vzz is the tensor's principal value of largest size. A coupling is the size of eQVzz/h, for the isotope's tabulated quadrupole moment Q (Stone, IAEA, INDC(NDS)-0833, 2021). A site's number counts its element's sites in the structure's order.", "Our tests had no ²H, and no ¹⁴N in a molecule. Where water or a CH₃, NH₃ or NH₄ group turns, a measured coupling is an average, and can be far smaller.", "The remaining notes are on the crystal's structure and ground state.", "The gap in r²SCAN+rVV10 is typically 20 to 30% too narrow, by our tests."], "caution": "Some of these results are doubtful; see the notes after them.", "structure": {"cell": {"a": 7.77, "b": 9.825, "c": 8.766, "beta": 94.91}, "sites": [["Ca", "2a", 0, 0, 0], ["C", "4e", 0.0897, 0.2065, 0.3138], ["C", "4e", 0.1868, 0.5147, 0.9429], ["C", "4e", 0.1997, 0.1265, 0.4317], ["C", "4e", 0.2775, 0.5825, 0.0618], ["C", "4e", 0.3117, 0.194, 0.5384], ["C", "4e", 0.4025, 0.1232, 0.6541], ["O", "4e", 0.018, 0.1435, 0.2015], ["O", "4e", 0.0753, 0.1681, 0.8372], ["O", "4e", 0.2962, 0.5661, 0.5414], ["O", "4e", 0.4643, 0.5794, 0.2809], ["N", "4e", 0.3818, 0.5131, 0.1665], ["H", "4e", 0.1031, 0.5725, 0.8611], ["H", "4e", 0.2718, 0.6913, 0.0805], ["H", "4e", 0.3266, 0.1968, 0.0331], ["H", "4e", 0.3515, 0.5767, 0.4452], ["H", "4e", 0.38, 0.5162, 0.6113], ["H", "4e", 0.4903, 0.1707, 0.7405]], "relaxed_in": "r²SCAN+rVV10", "starting_structure": "a measured one from the Crystallography Open Database"}, "values": {"sites": {"Ca": {"Vzz_1e21_V_per_m2": 1.58, "asymmetry": 0.51, "isotope": "43Ca", "quadrupole_coupling_size_MHz": 1.56, "highest_NQR_line_MHz": 0.325}, "C1": {"Vzz_1e21_V_per_m2": 3.6, "asymmetry": 0.17}, "C2": {"Vzz_1e21_V_per_m2": 3.49, "asymmetry": 0.27}, "C3": {"Vzz_1e21_V_per_m2": 2.98, "asymmetry": 0.21}, "C4": {"Vzz_1e21_V_per_m2": -3.09, "asymmetry": 0.16}, "C5": {"Vzz_1e21_V_per_m2": 3.3, "asymmetry": 0.14}, "C6": {"Vzz_1e21_V_per_m2": -2.97, "asymmetry": 0.15}, "O1": {"Vzz_1e21_V_per_m2": -13.5, "asymmetry": 0.48, "isotope": "17O", "quadrupole_coupling_size_MHz": 8.35, "highest_NQR_line_MHz": 2.41}, "O2": {"Vzz_1e21_V_per_m2": -13.4, "asymmetry": 0.49, "isotope": "17O", "quadrupole_coupling_size_MHz": 8.28, "highest_NQR_line_MHz": 2.38}, "O3": {"Vzz_1e21_V_per_m2": -12.6, "asymmetry": 0.87, "isotope": "17O", "quadrupole_coupling_size_MHz": 7.83, "highest_NQR_line_MHz": 2.11}, "O4": {"Vzz_1e21_V_per_m2": 26.1, "asymmetry": 0.34, "isotope": "17O", "quadrupole_coupling_size_MHz": 16.1, "highest_NQR_line_MHz": 4.74}, "N": {"Vzz_1e21_V_per_m2": 4.18, "asymmetry": 0.1, "Vzz_axis": "towards a neighbouring O", "isotope": "14N", "quadrupole_coupling_size_MHz": 2.07, "highest_NQR_line_MHz": 1.6}, "H1": {"Vzz_1e21_V_per_m2": 2.63, "asymmetry": 0.04, "isotope": "2H", "quadrupole_coupling_size_MHz": 0.182, "highest_NQR_line_MHz": 0.138}, "H2": {"Vzz_1e21_V_per_m2": 2.71, "asymmetry": 0.09, "isotope": "2H", "quadrupole_coupling_size_MHz": 0.187, "highest_NQR_line_MHz": 0.144}, "H3": {"Vzz_1e21_V_per_m2": 2.89, "asymmetry": 0.03, "isotope": "2H", "quadrupole_coupling_size_MHz": 0.2, "highest_NQR_line_MHz": 0.151}, "H4": {"Vzz_1e21_V_per_m2": 3.29, "asymmetry": 0.12, "isotope": "2H", "quadrupole_coupling_size_MHz": 0.227, "highest_NQR_line_MHz": 0.177}, "H5": {"Vzz_1e21_V_per_m2": 3.17, "asymmetry": 0.11, "isotope": "2H", "quadrupole_coupling_size_MHz": 0.219, "highest_NQR_line_MHz": 0.17}, "H6": {"Vzz_1e21_V_per_m2": 2.81, "asymmetry": 0.08, "isotope": "2H", "quadrupole_coupling_size_MHz": 0.194, "highest_NQR_line_MHz": 0.149}}}, "ground_state": {"method": "r²SCAN+rVV10", "program": "dft", "energy_above_hull_meV_per_atom": 266, "magnetic_order": "none"}, "notes_on_the_results": {"notes": ["Among the atoms of N, Vzz lies along 2 different directions.", "By Löwdin's projections, N's p orbital along the axis of Vzz holds 1.03 electrons, and the two across it 1.26 each on average. These counts move charge from anions to cations, so they compare only between sites with like neighbours, and to about 0.03 electron. In our tests such counts followed large changes of a gradient, but not always those of about 10%.", "Where the asymmetry is near 1, Vzz's sign and axis say little."]}, "run_times": {"this_property": ["r²SCAN+rVV10 single point with electric field gradients (70 atoms, 60 k-points): 23 s on 16 vCPUs (AMD EPYC).", "r²SCAN+rVV10 single point (70 atoms, 60 k-points): 44 s on 16 vCPUs (AMD EPYC).", "Together these used 18 vCPU-minutes."]}}